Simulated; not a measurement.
{"formula": "Li2NiCo(PO4)2", "space_group": "P2_1/m", "property": "refractive index and optical absorption", "method": {"name": "r²SCAN+U by independent particles, moved to HSE06's gap, without excitons, local fields, phonons or spin–orbit coupling", "program": "dft", "known_error": "We have no test on magnets, and in our tests on 54 other crystals with direct gaps over 1.2 eV, it missed the refractive index measured below the gap by 3% on average."}, "notes": ["In a magnet one shift for all transitions is crude, and those within an ion's own shell, which colour many such crystals, are missing.", "The onsets share the error of HSE06's gap. In our tests on 44 magnetic insulators of 3d metals, HSE06 missed the measured gap, mostly an edge of absorption, by 0.7 eV on average, and was usually too wide.", "Coordinates of k are in the reciprocal axes of the conventional cell.", "The remaining notes are on the crystal's structure and ground state.", "In our tests on oxides, the gap in r²SCAN with a U missed measured ones by 0.5 eV on average, and was about as often too wide as too narrow.", "r²SCAN+U can choose the wrong magnetic order, or give one to a crystal that really has none."], "structure": {"cell": {"a": 4.69, "b": 5.89, "c": 10.107, "beta": 89.94}, "sites": [["Li", "2a", 0, 0, 0], ["Li", "2d", 0.5, 0, 0.5], ["Ni", "2e", 0.0184, 0.25, 0.2777], ["Co", "2e", 0.4811, 0.25, 0.7778], ["P", "2e", 0.5845, 0.25, 0.0968], ["P", "2e", 0.9177, 0.25, 0.5917], ["O", "2e", 0.2415, 0.25, 0.596], ["O", "2e", 0.2597, 0.25, 0.1007], ["O", "2e", 0.7048, 0.25, 0.9549], ["O", "2e", 0.7951, 0.25, 0.4501], ["O", "4f", 0.2217, 0.5426, 0.337], ["O", "4f", 0.2755, 0.5433, 0.832]], "relaxed_in": "r²SCAN+U (U = 2.4 eV on Ni and 2.3 eV on Co)", "starting_structure": "a calculated one from the Materials Project"}, "values": {"refractive_index_at_long_wavelengths": 1.71, "electronic_permittivity": 2.92, "refractive_index_at_589_nm": 1.73, "refractive_index_at_589_nm_by_polarisation": {"along b": 1.72, "along c": 1.73, "along a": 1.73}, "birefringence_at_long_wavelengths": 0.015, "birefringence_at_589_nm": 0.014, "abbe_number": 59, "onset_of_direct_absorption_at_1_per_μm_eV": 5.17, "onset_above_band_gap_eV": 0.56, "onset_of_direct_absorption_at_10_per_μm_eV": 5.52, "direct_absorption_at_589_nm_per_μm": 0, "efficiency_of_an_ideal_solar_cell_0.5_μm_thick_by_direct_absorption_percent": 0.0}, "ground_state": {"method": "r²SCAN+U", "program": "dft", "energy_above_hull_meV_per_atom": 0, "magnetic_order": "antiferromagnetic"}, "notes_on_the_results": {"notes": ["Every transition is moved up by 1.16 eV, which makes the least direct gap 4.67 eV, as in HSE06. The band gap in HSE06 is 4.61 eV, and without phonons nothing is absorbed between the two.", "The transition across r²SCAN+U's least direct gap, at the zone-boundary point k = (0, 0, 0.5), is forbidden or nearly so: its Kane energy 2|p|²/m is under 0.01 eV. No transition at that point up to 3.0 eV higher has a mean Kane energy of 1 eV.", "Direct absorption that is under 1 per μm, but can still matter in a thick piece, begins at the least direct gap of 4.67 eV.", "Some polarisation reaches 1 per μm at 4.93 eV, and each has done so by 5.18 eV. But they don't all reach it at once until 5.41 eV.", "Up to 12 eV, the mean ε₂, smoothed by 0.1 eV, has peaks of 0.66 at 5.6 eV, 0.76 at 6.7 eV and 0.88 at 7.5 eV."]}, "run_times": {"this_property": ["HSE06 single point with band energies (28 atoms, 16 k-points, bands at 5 k-points, spin-polarised): 90 s on 16 vCPUs (Intel Xeon).", "r²SCAN+U single point with independent-particle optics (28 atoms, 128 k-points, 187 bands, k·p interpolation between the k-points, spin-polarised): 3.5 min on 16 vCPUs (Intel Xeon).", "r²SCAN+U single point with independent-particle optics (28 atoms, 128 k-points, 1 k-point for the optics, 63 empty bands, spin-polarised): 2.7 min on 16 vCPUs (Intel Xeon).", "Together these used 2.0 vCPU-hours."]}}